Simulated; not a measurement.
{"formula": "LiMg2RuH7", "space_group": "P6_3/mmc", "property": "point defect", "of": {"defect": "Mg on Li's site"}, "method": {"name": "HSE06 supercell at one k-point, with the atoms held where r²SCAN left them after a search in PBEsol, and corrected for its size", "program": "VASP 6.6.1, with our DFT code for the band gap and the permittivities, and pydefect 0.10.1 for the correction"}, "notes": ["Charges from +1 to −1 were calculated, in a supercell of 88 atoms whose images lie 9.4 Å apart. There, at one mean-value k-point, away from Γ, VASP relaxed ten defect structures with PBEsol, and then, with r²SCAN, the best at each charge that the defect held. A relaxation stops, often at its first step in the second functional, once it is predicted to gain under 4 meV more in the first or 8 meV in the second, and that gain is counted. One that runs out of steps may have up to 50 meV left. The size correction (after Kumagai and Oba) uses a static permittivity of 6 to 22 by axis.", "Only the nearest neighbours are listed, so longer bonds may be left out.", "A shallow level's depth isn't the hybrid's own, since the model takes its mass and permittivity from the study in r²SCAN. In such a compound of Ru, HSE06's gap may be too wide as well as too narrow, and the levels' depths err with it.", "The remaining notes are on the crystal's structure and ground state.", "The gap in r²SCAN is typically 20 to 30% too narrow, by our tests."], "caution": "Some of these results are doubtful; see the notes after them.", "structure": {"cell": {"a": 4.676, "c": 10.605}, "sites": [["Li", "2b", 0, 0, 0.25], ["Mg", "4f", "1/3", "2/3", 0.0755], ["Ru", "2a", 0, 0, 0], ["H", "2c", "1/3", "2/3", 0.25], ["H", "12k", 0.1658, 0.3316, 0.5951]], "relaxed_in": "r²SCAN", "starting_structure": "a measured one, of the deuterated compound, from the Crystallography Open Database"}, "values": {"host_band_gap_eV": 4.54, "stable_charges": [1, 0], "transition_levels": [{"charges": "+1/0", "above_valence_band_eV": 4.5, "below_conduction_band_eV": 0.05, "kind": "shallow donor"}]}, "ground_state": {"method": "r²SCAN", "program": "our DFT code", "energy_above_hull_meV_per_atom": 0, "magnetic_order": "none"}, "notes_on_the_results": {"notes": ["VASP then ran HSE06 on two of the defect's structures and on the perfect cell, with the atoms held. Those are the states that were stable in r²SCAN or might become so, and the hybrid hasn't tested any other charge. The valence-band top is the perfect cell's highest level, moved by r²SCAN's step from its k-point to the true top, and the gap of 4.5 eV is HSE06's by our DFT code.", "As the Fermi level rises through the gap, the defect's charge goes from +1 to 0. (+1/0) is shallow: no deeper state of its electron was found, and a hydrogen-like model with a calculated band mass of 0.78 free-electron masses binds it by roughly 0.049 eV. No negative state was found to be stable in the gap.", "Counting from the valence-band top, the study from r²SCAN's energies, in the same gap, has (+1/0) shallow, about 0.049 eV from the conduction-band bottom by a hydrogen-like model.", "At a charge of +1, it has 9 H at 2.17 to 2.42 Å and 2 Ru at 2.63 Å, where Li had 6 H at 2.12 Å and 2 Ru at 2.65 Å.", "In HSE06 some of the charge is in a band at a charge of 0, so that state is left out.", "This method can miss carriers that trap themselves on low-spin Co in its oxides, so it may miss one on Ru here, and a shallow level may in truth be deep. At a charge of −1 the extra electrons spread widely from each of the search's usual starting structures that settled in PBEsol, whose conduction band lies too low. So four distorted starting structures were relaxed again at a k-point where that band lies 0.33 eV higher. None gave a settled structure with those electrons localised in the gap. A DX centre isn't ruled out.", "These further numbers aren't settled. A state at a charge of 0 isn't counted, since some of the charge is in a band. If it is counted, then by HSE06's own states, at +1 and 0, (+1/0) lies 0.16 eV below the conduction-band bottom. The energy of so spread an electron depends on the cell. At its one k-point, the perfect crystal's lowest empty level lies 0.26 eV above the conduction-band bottom, and the electron gains up to 0.16 eV by exchange with itself."], "on_the_method": {"known_error": "This sort of defect wasn't checked systematically, but donors' levels deeper than 0.1 eV were 0.3 eV from measured ones on average, and anion vacancies' 0.5 eV."}}, "run_times": {"this_property": ["Our DFT code, r²SCAN single point (22 atoms, 75 k-points): 7 s on 4 vCPUs (Intel Xeon).", "Our DFT code, HSE06 single point with band energies (22 atoms, 32 k-points, bands at 1 k-point): 15 s on 16 vCPUs (Intel Xeon).", "Our DFT code, r²SCAN single point with band energies (22 atoms, 108 k-points, bands at 4 k-points): 9 s on 4 vCPUs (Intel Xeon).", "Our DFT code, r²SCAN DFPT Γ-point phonons, permittivity and Born charges with their ground state (22 atoms, 75 k-points, further k-points of its own for the field's response): 27 s on 16 vCPUs (AMD EPYC).", "pydefect, finite-size charge corrections, 10 runs: 2 to 4 s each on 4 vCPUs (AMD EPYC), summing to 33 s.", "Its runs, timed or not, include those on the perfect crystal, and the semilocal search for the defect's structures."]}}